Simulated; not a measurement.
{"series": "A radical breaks one of a surface atom's bonds (the etchant: Cl; the surface: Si(100)-(2×1), with one Cl on each dimer atom; the site: 1; the atom's end groups at first: Cl; the atom that the radical attacks: the reacting one; the atom's replaced neighbours: 1 Ge; the kind of bond: one to the solid; the earlier steps' gas: Cl₂)", "what_changes": "the number of earlier steps on that atom, and where an atom has unlike bonds the one that breaks", "about": "These values are gathered from the members' own records, and the series may have further members that aren't given here. A pair of members is compared in the methods that have both. The methods disagree on it if two put it in opposite orders, each by more than any stated margin, and it's otherwise too close to tell if one is within that margin. Signs are counted likewise. A percentage is null where the mean size is within the margin. Agreement between methods doesn't show that they're right.", "quantities": [{"quantity": "the barrier from the lowest earlier minimum on the surface to the saddle, in eV", "methods_and_checks": [{"for": ["0, (*Ge)(*Si)(*SiCl)SiCl, bond to *Ge (a back bond)"], "about": "Plane-wave PAW DFT on slabs in the DFT code, with no zero-point terms. A learned potential proposed the structures, r²SCAN+rVV10 converged them, and any other method is a single point on those. For five abstractions of H from silanes and germane by H or Br atoms in the gas, whose measured activation energies are 0.03 to 0.22 eV, r²SCAN+rVV10 and HSE06-D3(BJ) gave no barrier, and CCSD(T) on r²SCAN+rVV10's paths was 67% too low, so all missed our mark. The highest step of one atom's removal didn't predict the measured activation energies of eight whole etches of Si and SiO₂, and missed our mark. Three of those, all by halogens or their atoms, had a stage for which no path to a stable product was found, and the other five were off by 0.8 eV on average (about 80%). RPBE has no dispersion term, so can put a state that dispersion binds, as it does a large adsorbed molecule, far too high. The methods' agreement is therefore also counted without it."}, {"for": ["0, (*Ge)(*Si)(*SiCl)SiCl, bond to *Si (a back bond)", "0, (*Ge)(*Si)(*SiCl)SiCl, bond to *SiCl (a dimer bond)", "1, (*Ge)(*Si)SiCl₂, bond to *Ge (a back bond)", "2, (*Si)SiCl₃, bond to *Si (a back bond)"], "about": "Plane-wave PAW DFT on slabs in the DFT code, with no zero-point terms. A learned potential proposed the structures, r²SCAN+rVV10 converged them, and any other method is a single point on those. For five abstractions of H from silanes and germane by H or Br atoms in the gas, whose measured activation energies are 0.03 to 0.22 eV, r²SCAN+rVV10 and HSE06-D3(BJ) gave no barrier, and CCSD(T) on r²SCAN+rVV10's paths was 67% too low, so all missed our mark. The highest step of one atom's removal didn't predict the measured activation energies of eight whole etches of Si and SiO₂, and missed our mark. Three of those, all by halogens or their atoms, had a stage for which no path to a stable product was found, and the other five were off by 0.8 eV on average (about 80%). RPBE has no dispersion term, so can put a state that dispersion binds, as it does a large adsorbed molecule, far too high. The methods' agreement is therefore also counted without it. A value “on a cluster” is a hybrid's on the slab, corrected to the named method on a cluster that is cut from it, and so isn't independent of that hybrid's."}]}, {"quantity": "the largest rise on the whole way from the reactants to the products, any desorption included, in eV", "methods_and_checks": [{"for": ["0, (*Ge)(*Si)(*SiCl)SiCl, bond to *Ge (a back bond)"], "about": "Plane-wave PAW DFT on slabs in the DFT code, with no zero-point terms. A learned potential proposed the structures, r²SCAN+rVV10 converged them, and any other method is a single point on those. For five abstractions of H from silanes and germane by H or Br atoms in the gas, whose measured activation energies are 0.03 to 0.22 eV, r²SCAN+rVV10 and HSE06-D3(BJ) gave no barrier, and CCSD(T) on r²SCAN+rVV10's paths was 67% too low, so all missed our mark. The highest step of one atom's removal didn't predict the measured activation energies of eight whole etches of Si and SiO₂, and missed our mark. Three of those, all by halogens or their atoms, had a stage for which no path to a stable product was found, and the other five were off by 0.8 eV on average (about 80%). RPBE has no dispersion term, so can put a state that dispersion binds, as it does a large adsorbed molecule, far too high. The methods' agreement is therefore also counted without it."}, {"for": ["0, (*Ge)(*Si)(*SiCl)SiCl, bond to *Si (a back bond)", "0, (*Ge)(*Si)(*SiCl)SiCl, bond to *SiCl (a dimer bond)", "1, (*Ge)(*Si)SiCl₂, bond to *Ge (a back bond)", "2, (*Si)SiCl₃, bond to *Si (a back bond)"], "about": "Plane-wave PAW DFT on slabs in the DFT code, with no zero-point terms. A learned potential proposed the structures, r²SCAN+rVV10 converged them, and any other method is a single point on those. For five abstractions of H from silanes and germane by H or Br atoms in the gas, whose measured activation energies are 0.03 to 0.22 eV, r²SCAN+rVV10 and HSE06-D3(BJ) gave no barrier, and CCSD(T) on r²SCAN+rVV10's paths was 67% too low, so all missed our mark. The highest step of one atom's removal didn't predict the measured activation energies of eight whole etches of Si and SiO₂, and missed our mark. Three of those, all by halogens or their atoms, had a stage for which no path to a stable product was found, and the other five were off by 0.8 eV on average (about 80%). RPBE has no dispersion term, so can put a state that dispersion binds, as it does a large adsorbed molecule, far too high. The methods' agreement is therefore also counted without it. A value “on a cluster” is a hybrid's on the slab, corrected to the named method on a cluster that is cut from it, and so isn't independent of that hybrid's."}]}, {"quantity": "the saddle's energy from the gas, in eV", "methods_and_checks": [{"for": ["0, (*Ge)(*Si)(*SiCl)SiCl, bond to *Ge (a back bond)"], "about": "Plane-wave PAW DFT on slabs in the DFT code, with no zero-point terms. A learned potential proposed the structures, r²SCAN+rVV10 converged them, and any other method is a single point on those. For five abstractions of H from silanes and germane by H or Br atoms in the gas, whose measured activation energies are 0.03 to 0.22 eV, r²SCAN+rVV10 and HSE06-D3(BJ) gave no barrier, and CCSD(T) on r²SCAN+rVV10's paths was 67% too low, so all missed our mark. The highest step of one atom's removal didn't predict the measured activation energies of eight whole etches of Si and SiO₂, and missed our mark. Three of those, all by halogens or their atoms, had a stage for which no path to a stable product was found, and the other five were off by 0.8 eV on average (about 80%). RPBE has no dispersion term, so can put a state that dispersion binds, as it does a large adsorbed molecule, far too high. The methods' agreement is therefore also counted without it."}, {"for": ["0, (*Ge)(*Si)(*SiCl)SiCl, bond to *Si (a back bond)", "0, (*Ge)(*Si)(*SiCl)SiCl, bond to *SiCl (a dimer bond)", "1, (*Ge)(*Si)SiCl₂, bond to *Ge (a back bond)", "2, (*Si)SiCl₃, bond to *Si (a back bond)"], "about": "Plane-wave PAW DFT on slabs in the DFT code, with no zero-point terms. A learned potential proposed the structures, r²SCAN+rVV10 converged them, and any other method is a single point on those. For five abstractions of H from silanes and germane by H or Br atoms in the gas, whose measured activation energies are 0.03 to 0.22 eV, r²SCAN+rVV10 and HSE06-D3(BJ) gave no barrier, and CCSD(T) on r²SCAN+rVV10's paths was 67% too low, so all missed our mark. The highest step of one atom's removal didn't predict the measured activation energies of eight whole etches of Si and SiO₂, and missed our mark. Three of those, all by halogens or their atoms, had a stage for which no path to a stable product was found, and the other five were off by 0.8 eV on average (about 80%). RPBE has no dispersion term, so can put a state that dispersion binds, as it does a large adsorbed molecule, far too high. The methods' agreement is therefore also counted without it. A value “on a cluster” is a hybrid's on the slab, corrected to the named method on a cluster that is cut from it, and so isn't independent of that hybrid's."}], "members": [{"member": "0, (*Ge)(*Si)(*SiCl)SiCl, bond to *Ge (a back bond)", "note": "The etchant first binds elsewhere (Si45–Cl81), so the path includes its moves there and back. One of its states has partly filled levels, and so no true spin state."}, {"member": "0, (*Ge)(*Si)(*SiCl)SiCl, bond to *Si (a back bond)", "note": "A path with no barrier was found. Its path was found by leading the etchant in along one line, and a free one may react elsewhere first."}, {"member": "0, (*Ge)(*Si)(*SiCl)SiCl, bond to *SiCl (a dimer bond)", "note": "Its own record lists a doubt. Its saddle is very loose, or another motion's.", "r²SCAN+rVV10": -0.26, "HSE06-D3(BJ)": -0.17, "rev-vdW-DF2": -0.39, "RPBE": 0.12, "ωB97M-V on a cluster": -0.07}, {"member": "1, (*Ge)(*Si)SiCl₂, bond to *Ge (a back bond)", "note": "Its own record lists a doubt. A search for the etchant's first reaction there has a record of its own. Its layer is crowded, and the value includes that strain or its relief. Its path was found by leading the etchant in along one line, and a free one may react elsewhere first.", "r²SCAN+rVV10": -0.36, "HSE06-D3(BJ)": -0.2, "rev-vdW-DF2": -0.52, "RPBE": 0.08, "ωB97M-V on a cluster": -0.14}, {"member": "2, (*Si)SiCl₃, bond to *Si (a back bond)", "note": "Its own record lists a doubt. Earlier steps left its group in a pit, and the value includes the relief of any strain there. Its layer is crowded, and the value includes that strain or its relief.", "r²SCAN+rVV10": 0.09, "HSE06-D3(BJ)": 0.35, "rev-vdW-DF2": -0.11, "RPBE": 0.34, "ωB97M-V on a cluster": 0.53}], "agreement": {"margin": 0.03, "all methods but RPBE and ωB97M-V on a cluster": {"on_each_member's_sign": {"agree": 2, "disagree": 1}, "on_each_pair's_order": {"agree": 2, "disagree": 0, "too_close_to_tell": 1}}, "all methods": {"on_each_member's_sign": {"agree": 0, "disagree": 3}, "on_each_pair's_order": {"agree": 2, "disagree": 0, "too_close_to_tell": 1}}, "HSE06-D3(BJ) against r²SCAN+rVV10": {"on_each_member's_sign": {"agree": 3, "disagree": 0}, "on_each_pair's_order": {"agree": 2, "disagree": 0, "too_close_to_tell": 1}, "mean_difference": 0.17, "mean_absolute_difference_as_percent_of_the_mean_size": 71.8, "mean_absolute_difference_in_changes_between_members_as_percent_of_their_mean_size": 37.8}, "rev-vdW-DF2 against r²SCAN+rVV10": {"on_each_member's_sign": {"agree": 2, "disagree": 1}, "on_each_pair's_order": {"agree": 3, "disagree": 0}, "mean_difference": -0.163, "mean_absolute_difference_as_percent_of_the_mean_size": 69.0, "mean_absolute_difference_in_changes_between_members_as_percent_of_their_mean_size": 15.6}, "RPBE against r²SCAN+rVV10": {"on_each_member's_sign": {"agree": 1, "disagree": 2}, "on_each_pair's_order": {"agree": 3, "disagree": 0}, "mean_difference": 0.357, "mean_absolute_difference_as_percent_of_the_mean_size": 150.7, "mean_absolute_difference_in_changes_between_members_as_percent_of_their_mean_size": 42.2}, "ωB97M-V on a cluster against r²SCAN+rVV10": {"on_each_member's_sign": {"agree": 3, "disagree": 0}, "on_each_pair's_order": {"agree": 3, "disagree": 0}, "mean_difference": 0.283, "mean_absolute_difference_as_percent_of_the_mean_size": 119.7, "mean_absolute_difference_in_changes_between_members_as_percent_of_their_mean_size": 55.6}}}, {"quantity": "the adsorption energy, in eV", "methods_and_checks": [{"for": ["0, (*Ge)(*Si)(*SiCl)SiCl, bond to *Ge (a back bond)"], "about": "Plane-wave PAW DFT on slabs in the DFT code, with no zero-point terms. A learned potential proposed the structures, r²SCAN+rVV10 converged them, and any other method is a single point on those. For five abstractions of H from silanes and germane by H or Br atoms in the gas, whose measured activation energies are 0.03 to 0.22 eV, r²SCAN+rVV10 and HSE06-D3(BJ) gave no barrier, and CCSD(T) on r²SCAN+rVV10's paths was 67% too low, so all missed our mark. The highest step of one atom's removal didn't predict the measured activation energies of eight whole etches of Si and SiO₂, and missed our mark. Three of those, all by halogens or their atoms, had a stage for which no path to a stable product was found, and the other five were off by 0.8 eV on average (about 80%). RPBE has no dispersion term, so can put a state that dispersion binds, as it does a large adsorbed molecule, far too high. The methods' agreement is therefore also counted without it."}, {"for": ["0, (*Ge)(*Si)(*SiCl)SiCl, bond to *Si (a back bond)", "0, (*Ge)(*Si)(*SiCl)SiCl, bond to *SiCl (a dimer bond)", "1, (*Ge)(*Si)SiCl₂, bond to *Ge (a back bond)", "2, (*Si)SiCl₃, bond to *Si (a back bond)"], "about": "Plane-wave PAW DFT on slabs in the DFT code, with no zero-point terms. A learned potential proposed the structures, r²SCAN+rVV10 converged them, and any other method is a single point on those. For five abstractions of H from silanes and germane by H or Br atoms in the gas, whose measured activation energies are 0.03 to 0.22 eV, r²SCAN+rVV10 and HSE06-D3(BJ) gave no barrier, and CCSD(T) on r²SCAN+rVV10's paths was 67% too low, so all missed our mark. The highest step of one atom's removal didn't predict the measured activation energies of eight whole etches of Si and SiO₂, and missed our mark. Three of those, all by halogens or their atoms, had a stage for which no path to a stable product was found, and the other five were off by 0.8 eV on average (about 80%). RPBE has no dispersion term, so can put a state that dispersion binds, as it does a large adsorbed molecule, far too high. The methods' agreement is therefore also counted without it. A value “on a cluster” is a hybrid's on the slab, corrected to the named method on a cluster that is cut from it, and so isn't independent of that hybrid's."}], "members": [{"member": "0, (*Ge)(*Si)(*SiCl)SiCl, bond to *Ge (a back bond)", "note": "Its own record lists a doubt. One of its states has partly filled levels, and so no true spin state.", "r²SCAN+rVV10": -0.28, "rev-vdW-DF2": -0.41, "RPBE": -0.13}, {"member": "0, (*Ge)(*Si)(*SiCl)SiCl, bond to *Si (a back bond)", "note": "Its own record lists a doubt.", "r²SCAN+rVV10": -0.28, "CCSD(T) on a cluster": -0.07, "rev-vdW-DF2": -0.41, "RPBE": -0.14, "ωB97M-V on a cluster": -0.1}, {"member": "0, (*Ge)(*Si)(*SiCl)SiCl, bond to *SiCl (a dimer bond)", "note": "Its own record lists a doubt.", "r²SCAN+rVV10": -0.3, "HSE06-D3(BJ)": -0.24, "rev-vdW-DF2": -0.42, "RPBE": -0.12, "ωB97M-V on a cluster": -0.13}, {"member": "1, (*Ge)(*Si)SiCl₂, bond to *Ge (a back bond)", "note": "Its own record lists a doubt. A search for the etchant's first reaction there has a record of its own. Its layer is crowded, and the value includes that strain or its relief.", "r²SCAN+rVV10": -0.44, "HSE06-D3(BJ)": -0.33, "rev-vdW-DF2": -0.56, "RPBE": -0.23, "ωB97M-V on a cluster": -0.2}, {"member": "2, (*Si)SiCl₃, bond to *Si (a back bond)", "note": "Its own record lists a doubt. Earlier steps left its group in a pit, and the value includes the relief of any strain there. Its layer is crowded, and the value includes that strain or its relief.", "r²SCAN+rVV10": -0.41, "HSE06-D3(BJ)": -0.33, "rev-vdW-DF2": -0.51, "RPBE": -0.17, "ωB97M-V on a cluster": -0.22}]}, {"quantity": "the reaction energy, in eV", "methods_and_checks": [{"for": ["0, (*Ge)(*Si)(*SiCl)SiCl, bond to *Ge (a back bond)"], "about": "Plane-wave PAW DFT on slabs in the DFT code, with no zero-point terms. A learned potential proposed the structures, r²SCAN+rVV10 converged them, and any other method is a single point on those. For five abstractions of H from silanes and germane by H or Br atoms in the gas, whose measured activation energies are 0.03 to 0.22 eV, r²SCAN+rVV10 and HSE06-D3(BJ) gave no barrier, and CCSD(T) on r²SCAN+rVV10's paths was 67% too low, so all missed our mark. The highest step of one atom's removal didn't predict the measured activation energies of eight whole etches of Si and SiO₂, and missed our mark. Three of those, all by halogens or their atoms, had a stage for which no path to a stable product was found, and the other five were off by 0.8 eV on average (about 80%). RPBE has no dispersion term, so can put a state that dispersion binds, as it does a large adsorbed molecule, far too high. The methods' agreement is therefore also counted without it."}, {"for": ["0, (*Ge)(*Si)(*SiCl)SiCl, bond to *Si (a back bond)", "0, (*Ge)(*Si)(*SiCl)SiCl, bond to *SiCl (a dimer bond)", "1, (*Ge)(*Si)SiCl₂, bond to *Ge (a back bond)", "2, (*Si)SiCl₃, bond to *Si (a back bond)"], "about": "Plane-wave PAW DFT on slabs in the DFT code, with no zero-point terms. A learned potential proposed the structures, r²SCAN+rVV10 converged them, and any other method is a single point on those. For five abstractions of H from silanes and germane by H or Br atoms in the gas, whose measured activation energies are 0.03 to 0.22 eV, r²SCAN+rVV10 and HSE06-D3(BJ) gave no barrier, and CCSD(T) on r²SCAN+rVV10's paths was 67% too low, so all missed our mark. The highest step of one atom's removal didn't predict the measured activation energies of eight whole etches of Si and SiO₂, and missed our mark. Three of those, all by halogens or their atoms, had a stage for which no path to a stable product was found, and the other five were off by 0.8 eV on average (about 80%). RPBE has no dispersion term, so can put a state that dispersion binds, as it does a large adsorbed molecule, far too high. The methods' agreement is therefore also counted without it. A value “on a cluster” is a hybrid's on the slab, corrected to the named method on a cluster that is cut from it, and so isn't independent of that hybrid's."}], "members": [{"member": "0, (*Ge)(*Si)(*SiCl)SiCl, bond to *Ge (a back bond)", "note": "Its own record lists a doubt. One of its states has partly filled levels, and so no true spin state.", "r²SCAN+rVV10": -1.55, "HSE06-D3(BJ)": -1.46, "rev-vdW-DF2": -1.58, "RPBE": -0.84}, {"member": "0, (*Ge)(*Si)(*SiCl)SiCl, bond to *Si (a back bond)", "note": "Its own record lists a doubt.", "r²SCAN+rVV10": -1.46, "CCSD(T) on a cluster": -1.18, "HSE06-D3(BJ)": -1.4, "rev-vdW-DF2": -1.47, "RPBE": -0.72, "ωB97M-V on a cluster": -1.37}, {"member": "0, (*Ge)(*Si)(*SiCl)SiCl, bond to *SiCl (a dimer bond)", "note": "Its own record lists a doubt.", "r²SCAN+rVV10": -1.6, "HSE06-D3(BJ)": -1.6, "rev-vdW-DF2": -1.56, "RPBE": -0.74, "ωB97M-V on a cluster": -1.57}, {"member": "1, (*Ge)(*Si)SiCl₂, bond to *Ge (a back bond)", "note": "Its own record lists a doubt. A search for the etchant's first reaction there has a record of its own. Its layer is crowded, and the value includes that strain or its relief.", "r²SCAN+rVV10": -2.66, "HSE06-D3(BJ)": -2.58, "rev-vdW-DF2": -2.49, "RPBE": -1.88, "ωB97M-V on a cluster": -2.73}, {"member": "2, (*Si)SiCl₃, bond to *Si (a back bond)", "note": "Its own record lists a doubt. Earlier steps left its group in a pit, and the value includes the relief of any strain there. Its layer is crowded, and the value includes that strain or its relief.", "r²SCAN+rVV10": -4.45, "HSE06-D3(BJ)": -4.16, "rev-vdW-DF2": -4.24, "RPBE": -5.92, "ωB97M-V on a cluster": -4.19}], "agreement": {"margin": 0.03, "all methods but RPBE and CCSD(T) on a cluster and ωB97M-V on a cluster": {"on_each_member's_sign": {"agree": 5, "disagree": 0}, "on_each_pair's_order": {"agree": 9, "disagree": 0, "too_close_to_tell": 1}}, "all methods": {"on_each_member's_sign": {"agree": 5, "disagree": 0}, "on_each_pair's_order": {"agree": 8, "disagree": 1, "too_close_to_tell": 1}}, "HSE06-D3(BJ) against r²SCAN+rVV10": {"on_each_member's_sign": {"agree": 5, "disagree": 0}, "on_each_pair's_order": {"agree": 10, "disagree": 0}, "mean_difference": 0.104, "mean_absolute_difference_as_percent_of_the_mean_size": 4.4, "mean_absolute_difference_in_changes_between_members_as_percent_of_their_mean_size": 8.6}, "rev-vdW-DF2 against r²SCAN+rVV10": {"on_each_member's_sign": {"agree": 5, "disagree": 0}, "on_each_pair's_order": {"agree": 9, "disagree": 0, "too_close_to_tell": 1}, "mean_difference": 0.076, "mean_absolute_difference_as_percent_of_the_mean_size": 3.9, "mean_absolute_difference_in_changes_between_members_as_percent_of_their_mean_size": 9.3}, "RPBE against r²SCAN+rVV10": {"on_each_member's_sign": {"agree": 5, "disagree": 0}, "on_each_pair's_order": {"agree": 8, "disagree": 1, "too_close_to_tell": 1}, "mean_difference": 0.324, "mean_absolute_difference_as_percent_of_the_mean_size": 38.9, "mean_absolute_difference_in_changes_between_members_as_percent_of_their_mean_size": 66.7}, "ωB97M-V on a cluster against r²SCAN+rVV10": {"on_each_member's_sign": {"agree": 4, "disagree": 0}, "on_each_pair's_order": {"agree": 6, "disagree": 0}, "mean_difference": 0.0775, "mean_absolute_difference_as_percent_of_the_mean_size": 4.4, "mean_absolute_difference_in_changes_between_members_as_percent_of_their_mean_size": 10.5}}}]}